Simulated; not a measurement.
{"formula": "CrNb2Se6", "space_group": "P-1", "property": "one free layer's structure and bands, and the energy to peel it off the crystal", "method": {"name": "r²SCAN+rVV10", "program": "dft", "known_error": "Layers with moments or a Hubbard U are all but untested against measurement, and in our tests of r²SCAN+rVV10 on others its exfoliation energies lay within the wide scatter of measurements for three crystals and 35% under the one measurement for a fourth, and of gapless layers only graphene has been compared, whose work function it put 0.3 eV too low."}, "notes": ["The layer's values leave out spin–orbit coupling.", "The free layer keeps the order of spins that it has within the crystal, and no other was tried.", "r²SCAN can give a metal moments that the real one lacks, so the layer's may be false, and so may the bands that it has with them.", "The shortest contact between the crystal's layers is Se–Se.", "The layer was relaxed with about 14 Å of vacuum between its images, keeping its symmetry, and wasn't tested for distortions or unstable vibrations. Its cell is converged to about 0.3% by its stress, with any steps made between relaxations in fixed cells.", "The space group and the ground state are the bulk crystal's, as are the sizes of the errors in the later notes, though their warnings about the method hold for the layer too.", "The remaining notes are on the crystal's structure and ground state.", "Without a U, r²SCAN+rVV10 can turn an insulating sulfide or selenide with moments into a metal, as r²SCAN did GaV₄S₈ in our tests, though most such metals had no gap in HSE06 either.", "r²SCAN+rVV10 can give a metal moments that are too large, or that the real one lacks, and can choose the wrong order."], "caution": "Some of these results are doubtful; see the notes after them.", "values": {"exfoliation_energy_meV_per_Å2": 20.5, "exfoliation_energy_meV_per_atom": 73, "exfoliation_energy_from_a_better_stacking_meV_per_Å2": 22.1, "layer_band_gap_eV": 0.0, "layer_states_at_fermi_level_per_eV_per_atom": 0.18, "layer_work_function_eV": 5.27, "layer_magnetic_order": "antiferromagnetic", "layer_thickness_between_outermost_nuclei_Å": 3.32, "layer_strain_when_freed_percent": 0.0, "layer_spacing_in_the_crystal_Å": 6.35, "shortest_contact_between_layers_Å": 3.67}, "structure": {"free_layer": {"layer_group_in_its_standard_setting": "p-1", "cell": {"a": 9.29, "b": 14.103, "gamma": 100.87}, "columns": ["element", "x", "y", "height_Å", "moment_within_its_sphere_μB"], "atoms": [["Cr", 0.9964, 0.1233, -0.001, -2.69], ["Cr", 0.9964, 0.6233, -0.001, 2.69], ["Cr", 0.0036, 0.3767, 0.001, -2.69], ["Cr", 0.0036, 0.8767, 0.001, 2.69], ["Nb", 0.6532, 0.2052, -0.085, 0.29], ["Nb", 0.6532, 0.7052, -0.085, -0.29], ["Nb", 0.6945, 0.4609, -0.025, 0.03], ["Nb", 0.6945, 0.9609, -0.025, -0.03], ["Nb", 0.3055, 0.0391, 0.025, 0.03], ["Nb", 0.3055, 0.5391, 0.025, -0.03], ["Nb", 0.3468, 0.2948, 0.085, 0.29], ["Nb", 0.3468, 0.7948, 0.085, -0.29], ["Se", 0.5541, 0.3212, -1.661, -0.01], ["Se", 0.5541, 0.8213, -1.661, 0.01], ["Se", 0.8956, 0.4862, -1.638, 0.0], ["Se", 0.8956, 0.9862, -1.638, 0.0], ["Se", 0.5516, 0.067, -1.577, -0.01], ["Se", 0.5516, 0.567, -1.577, 0.01], ["Se", 0.2193, 0.4022, -1.574, 0.03], ["Se", 0.2193, 0.9022, -1.574, -0.03], ["Se", 0.2141, 0.1541, -1.553, 0.02], ["Se", 0.2141, 0.6541, -1.553, -0.02], ["Se", 0.8979, 0.2385, -1.475, 0.06], ["Se", 0.8979, 0.7385, -1.475, -0.06], ["Se", 0.1021, 0.2615, 1.475, 0.06], ["Se", 0.1021, 0.7615, 1.475, -0.06], ["Se", 0.7859, 0.3459, 1.553, 0.02], ["Se", 0.7859, 0.8459, 1.553, -0.02], ["Se", 0.7807, 0.0978, 1.574, 0.03], ["Se", 0.7807, 0.5978, 1.574, -0.03], ["Se", 0.4484, 0.433, 1.577, -0.01], ["Se", 0.4484, 0.933, 1.577, 0.01], ["Se", 0.1044, 0.0138, 1.638, 0.0], ["Se", 0.1044, 0.5138, 1.638, 0.0], ["Se", 0.4459, 0.1787, 1.661, -0.01], ["Se", 0.4459, 0.6787, 1.661, 0.01]], "relaxed_in": "r²SCAN+rVV10"}, "bulk_crystal": {"cell": {"a": 7.051, "b": 7.553, "c": 8.291, "alpha": 108.38, "beta": 101.98, "gamma": 90.23}, "sites": [["Cr", "2i", 0.2467, 0.4962, 0.4964], ["Nb", "2i", 0.0784, 0.8085, 0.8063], ["Nb", "2i", 0.4116, 0.1461, 0.1579], ["Se", "2i", 0.0009, 0.7464, 0.4907], ["Se", "2i", 0.1615, 0.9147, 0.1637], ["Se", "2i", 0.1688, 0.4173, 0.1686], ["Se", "2i", 0.3299, 0.0897, 0.8285], ["Se", "2i", 0.3346, 0.5788, 0.8237], ["Se", "2i", 0.4982, 0.7308, 0.4987]], "relaxed_in": "r²SCAN+rVV10", "starting_structure": "a guess, made by putting other elements into a known structure and scaling its cell"}}, "ground_state": {"method": "r²SCAN+rVV10", "program": "dft", "energy_above_hull_meV_per_atom": 39, "magnetic_order": "antiferromagnetic"}, "notes_on_the_results": {"notes": ["By an estimate from runs of rigid layers, the crystal would gain 1.6 meV/Å² by sliding its layers to another stacking.", "The cell given is the layer's magnetic one, with 2 times the area of its chemical cell.", "The remaining notes are on the crystal's structure and ground state.", "The crystal's relaxation began in space group C2/m with 9 atoms in the primitive cell, and didn't keep that symmetry.", "Against the structure on which the magnetic orders were first compared, the lowest one's relaxation strains the crystal by up to 1.0% and shifts atoms by up to 0.23 Å."]}, "run_times": {"this_property": ["r²SCAN+rVV10 single point, 10 runs (36 atoms, spin-polarised): from 71 s (24 k-points, cell with vacuum) to 4.4 min (264 k-points) on 16 vCPUs (AMD EPYC), summing to 30 min.", "r²SCAN+rVV10 relaxation in a fixed cell, 4 runs (36 atoms, 24 k-points, spin-polarised, cell with vacuum): from 96 s to 2.5 min (both of those: 6 steps) on 16 vCPUs, summing to 8.0 min.", "r²SCAN+rVV10 single point with band energies (36 atoms, 24 k-points, bands at 52 k-points, spin-polarised, cell with vacuum): 3.5 min on 16 vCPUs (AMD EPYC).", "Together these used 11 vCPU-hours."]}}